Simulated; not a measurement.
{"formula": "Pt3Bi2", "space_group": "Ibam", "property": "relaxed structure and formation energy", "method": {"name": "r²SCAN", "program": "dft", "known_error": "On compounds other than oxides and halides in our tests, it missed measured formation enthalpies by 0.06 eV per atom and volumes by 1.6% on average. Its competing phases and elements may have used any of our builds. Put on one zero, their energies agreed within 0.13 meV per atom in nine of ten, but about one magnetic run in fifty ended in another state."}, "notes": ["A learned potential took the relaxation's first steps, and DFT finished it. No distortion of lower symmetry was looked for, except any that an order of spins or orbitals brings, so the crystal may be unstable against one.", "The values with spin–orbit coupling rest on a further run, with no atom moved. All the others leave it out. In our tests on four compounds of Pb, formation energies lay 0.12 eV per atom below measured enthalpies on average without the coupling, and 0.03 below with it.", "The hull is built from a list of measured and predicted phases of these elements, in the same method. Most of those were relaxed by a learned potential and then loosely by DFT, which in a few left the potential's cell as it was.", "In our tests the cohesive energies of 22 transition metals missed by 0.4 eV per atom on average, and a compound carries its elements' errors in proportion.", "Without spin–orbit coupling, which lowers free atoms of Tl, Pb, Bi and Po, the cohesive energy is too high.", "The states at the Fermi level are averaged over about 0.1 eV.", "A label such as Pt1 counts that element's sites, in the structure's order.", "The formation energy is relative to fcc Pt and rhombohedral Bi.", "Our list of phases has no other structure of this formula, so none was compared."], "structure": {"cell": {"a": 6.578, "b": 11.566, "c": 5.474}, "sites": [["Pt", "4a", 0, 0, 0.25], ["Pt", "8j", 0.1383, 0.4004, 0], ["Bi", "8j", 0.2414, 0.1583, 0]], "relaxed_in": "r²SCAN", "before_relaxation": {"source": "a calculated one from the Alexandria database", "space_group": "Ibam", "cell": {"a": 6.614, "b": 11.714, "c": 5.506}, "sites": [["Pt", "4a", 0, 0, 0.25], ["Pt", "8j", 0.1394, 0.4019, 0], ["Bi", "8j", 0.2412, 0.1593, 0]]}}, "values": {"formation_energy_eV_per_atom": -0.137, "energy_above_hull_meV_per_atom": 85, "cohesive_energy_eV_per_atom": 4.46, "band_gap_eV": 0.0, "states_at_fermi_level_per_eV_per_atom": 0.33, "unenhanced_sommerfeld_coefficient_mJ_per_K2_per_mol_of_atoms": 0.77, "density_g_per_cm3": 16.0, "volume_Å3_per_atom": 20.82, "magnetic_order": "none", "formation_energy_with_spin_orbit_eV_per_atom": -0.012, "band_gap_with_spin_orbit_eV": 0.0, "states_at_fermi_level_with_spin_orbit_per_eV_per_atom": 0.32, "dimensions_of_bonding": 3, "is_polar": false, "nearest_neighbours_Å": {"Pt–Bi": 2.7, "Pt–Pt": 2.74}, "neighbours": {"Pt1": "6 Pt (2 at 2.74 and 4 at 2.98 Å) and 4 Bi at 2.78 Å", "Pt2": "5 Bi at 2.70 to 3.09 Å and 5 Pt (1 at 2.94, 2 at 2.98 and 2 at 3.29 Å)", "Bi": "7 Pt at 2.70 to 3.09 Å"}, "shortest_distances_of_other_pairs_Å": {"Bi–Bi": 3.47}, "lowest_mixture_of_other_formulas": [{"formula": "PtBi", "space_group": "P6_3/mmc", "share_of_atoms": 0.8, "formation_energy_eV_per_atom": -0.277, "structure_is_from": "the Materials Project"}, {"formula": "Pt", "share_of_atoms": 0.2}], "energy_above_that_mixture_meV_per_atom": 85}, "notes_on_the_results": {"notes": ["The relaxed crystal is itself among the listed phases, one built by analogy with a form of Pt₃Sb₂.", "No lower state came from starting with parallel spins."]}, "run_times": {"relaxation_and_ground_state": ["The learned potential PET-MAD, first guess at the structure, which DFT may not use (10 atoms): 14 s on 4 vCPUs (AMD EPYC).", "r²SCAN single point, 5 runs (10 atoms): from 8 s (147 k-points, light settings) to 20 s (48 k-points, spin-polarised) on 4 vCPUs, summing to 75 s.", "r²SCAN relaxation (10 atoms, 200 k-points, 5 steps): 11 s on 16 vCPUs (AMD EPYC).", "r²SCAN single point with band energies (10 atoms, 240 k-points, bands at 181 k-points): 8 s on 16 vCPUs (AMD EPYC).", "r²SCAN single point with density of states (10 atoms, 135 k-points, 1,080-point k-mesh for the density of states): 25 s on 16 vCPUs (Intel Xeon).", "r²SCAN+SOC single point with density of states (10 atoms, 135 k-points, 1,080-point k-mesh for the density of states): 25 s on 16 vCPUs (AMD EPYC).", "Together these used 24 vCPU-minutes."]}}